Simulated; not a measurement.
{"formula": "Cu2MgSiSe4", "space_group": "I-42m", "property": "quasiparticle band gap", "method": {"name": "G₀W₀ from r²SCAN with the DFT code's correction for the incomplete basis, without phonons or spin–orbit coupling, but for the values that name the coupling", "program": "The DFT code, with the basis correction from", "known_error": "In our tests on 40 compounds of Cu, G₀W₀ from r²SCAN with the basis correction and the self-energy's diagonal alone missed 26 measured band gaps by 0.3 eV on average (by 14% in the median) and by 0.8 at worst, and was too wide in 6 and too narrow in 20. It lay from 0.19 eV below to 0.78 eV above the 14 measured optical gaps, which excitons can lower, and differed from them by 7% in the median. Spin–orbit coupling was included in those tests."}, "notes": ["For the gap with spin–orbit coupling, each band edge is moved as the coupling moves it in r²SCAN.", "Excitons absorb light below this gap: by some tens of meV in a covalent semiconductor, by up to several tenths of an eV in an oxide, and by 1 to 4 eV where molecular ions or separate groups, such as NO₂⁻ or VO₄³⁻, hold them."], "structure": {"cell": {"a": 5.681, "c": 10.869}, "sites": [["Cu", "4d", 0, 0.5, 0.25], ["Mg", "2a", 0, 0, 0], ["Si", "2b", 0, 0, 0.5], ["Se", "8i", 0.228, 0.228, 0.3718]], "relaxed_in": "r²SCAN", "starting_structure": "a calculated one from the Open Quantum Materials Database"}, "values": {"band_gap_eV": 2.14, "gap_type": "direct", "valence_top_at": "Γ", "conduction_bottom_at": "Γ", "least_direct_gap_eV": 2.14, "numerical_error_eV": 0.25, "quasiparticle_weight_at_valence_top": 0.72, "quasiparticle_weight_at_conduction_bottom": 0.79, "gap_between_the_same_states_in_r²SCAN_eV": 1.24, "gap_between_the_same_states_with_bare_exchange_eV": 10.1, "band_gap_with_spin_orbit_eV": 2.11, "least_direct_gap_with_spin_orbit_eV": 2.11}, "ground_state": {"method": "r²SCAN", "program": "dft", "energy_above_hull_meV_per_atom": 15, "band_gap_eV": 1.24, "magnetic_order": "none"}, "notes_on_the_results": {"notes": ["On 75 k-points, with the screening and the empty bands cut off at 100 eV, G₀W₀'s gap is an unconverged 1.69 eV between the final edge states. Extrapolating the mesh, from 32 and 75 points, changes that by +0.02 eV. The DFT code's own correction for the incomplete basis, taken from two further runs on that finer mesh, one without it and one with it and with the program's own choice of bands and screening cutoff, changes it by +0.43 eV. The numerical error is about ±0.25 eV, mostly from the basis. The basis's share of that error isn't measured for this crystal, but is taken as 40% of the correction, and at least 0.25 eV.", "The compact d levels of Cu converge very slowly with the basis in GW, so where they form a band edge, the gap rests on the DFT code's correction for that basis, and may be off by a few tenths of an eV.", "As is usual, this G₀W₀ takes only the self-energy's diagonal, and linearises the quasiparticle equation. The weights Z are from the runs without the basis correction.", "The DFT code gives the quasiparticle levels and their correction for the basis, and our own scripts extrapolate them in k-points and interpolate them onto a denser mesh of k-points."]}, "run_times": {"this_property": ["G₀W₀@r²SCAN quasiparticle energies with their ground state (8 atoms, 32 k-points, 456 bands, 100 eV screening cutoff): 36 s on 4 vCPUs (Intel Xeon).", "G₀W₀@r²SCAN quasiparticle energies with their ground state (8 atoms, 75 k-points, 456 bands, 100 eV screening cutoff): 14 s on 16 vCPUs (AMD EPYC).", "r²SCAN single point with band energies (8 atoms, 75 k-points, bands at 15 k-points): 14 s on 4 vCPUs (Intel Xeon).", "G₀W₀@r²SCAN quasiparticle energies without the basis correction, with their ground state (8 atoms, 75 k-points, 456 bands, 100 eV screening cutoff): 1.9 min on 4 vCPUs (Intel Xeon).", "G₀W₀@r²SCAN quasiparticle energies with the basis correction, with their ground state (8 atoms, 75 k-points, 300 bands, 100 eV screening cutoff): 1.9 min on 4 vCPUs (Intel Xeon).", "r²SCAN+SOC single point with band energies (8 atoms, 75 k-points, with a search for the band edges over many further k-points): 27 s on 16 vCPUs (Intel Xeon).", "Together these used 29 vCPU-minutes."]}}